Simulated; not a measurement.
{"material": "Fm-3m Co₂FeAl(100) on C2/m CuAl(001)", "family": "joints between two conductors", "design": {"substrate": "CuAl", "film": "Co2FeAl", "fit": 1}, "method": "One abrupt interface between two stoichiometric slabs in vacuum, at 0 K, with the film strained to the substrate. Indices are on the axes of each space group's standard setting. Each crystal was relaxed beforehand in r²SCAN+rVV10 in VASP. The learned potential PET-MAD ranked its faces and endings, and with D3 chose the arrangement, and but for magnetic metals and some other magnets set the film's thinning and inner displacements and each slab's far face, which DFT holds as they are. r²SCAN+rVV10 in our DFT code (PAW, 480 eV, dipole correction) relaxed up to 6 Å on each side of the interface, and the same atoms of each slab alone, for up to three pairs of endings. The values are those of the pair with the highest work of separation less the cost of its two cuts, which is the potential's less what the bare slabs gain in DFT.", "check_against_measurements": {"summary": "The works were compared with published values for 30 pairs. The 6 pairs of solid elements, whose values rest on estimated surface energies, were 0.27 J/m² off (root mean square), but the 24 of a metal on a carbide, nitride or boride, mostly measured as liquid drops and then raised by 28% (the median by which the solid metals' calculated surface energies exceed their liquids' measured surface tensions), were 1.3 J/m² too high on average, and their differences hardly beat predicting none (1.15 against 1.26 J/m²). The work functions of 41 faces, nearly all of elements, were 0.31 eV off, and 0.11 eV too low on average. Works between other compounds, and the distance, are unchecked. About a fifth of the library was added after this comparison: most of its magnets, ordered alloys and semimetals, every crystal of over 24 atoms, and those with Pr, Nd or a noble gas.", "properties": {"work of separation": {"bar": "missed, with an error in a change of 1.18 J/m², against a bar of 0.45 and 1.44 for predicting no change", "least_change_taken_as_resolved": "1.45 J/m²"}, "contact potential": {"bar": "missed, with an error in a change of 0.41 eV, against a bar of 0.30 and 0.82 for predicting no change", "least_change_taken_as_resolved": "0.45 eV"}}}, "warnings": ["Nothing tests whether the two crystals would react, or whether this interface could be grown. Other faces, endings or oxygen contents can give very different values."], "substrate": {"formula": "CuAl", "space_group": "C2/m", "lattice_lengths_A": [11.932, 4.062, 6.834], "face": "(001)", "cells_in_the_ending": 1, "outer_planes_before_relaxing": "CuAl₂, Cu₂ at 1.3 Å, Al₂ at 2.7 Å", "bare_work_function_eV": 4.02}, "film": {"formula": "Co2FeAl", "space_group": "Fm-3m", "lattice_lengths_A": [5.644, 5.644, 5.644], "face": "(100)", "cells_in_the_ending": 1, "outer_planes_before_relaxing": "Co₂, FeAl at 1.4 Å, Co₂ at 2.8 Å", "note": "The lattice lengths are the unstrained crystal's, and the bare levels the strained film's.", "bare_work_function_eV": 4.21}, "fit": "3 cells of Co₂FeAl(100) on 2 of CuAl(001), with [011] along [010], in 48.5 Å² and 120 atoms; the film is strained by +1.8% and −0.3% in the plane and −0.8% along its normal", "values": {"work_of_separation_J_per_m2": 4.9, "shortest_distance_across_A": 2.34, "contact_potential_eV": 0.2}, "standard_errors": {}, "definitions": {"work_of_separation_J_per_m2": "The energy to part the interface into two relaxed slabs, with the film still strained.", "shortest_distance_across_A": "The shortest distance between an atom of the substrate and one of the film.", "contact_potential_eV": "The film's work function less the substrate's, on the bare faces that join."}, "search": ["the learned potential PET-MAD, with D3's dispersion, relaxed 48 placings of 6 pairs of endings, and has a work of separation of 4.93 J/m² for this one", "CuAl ends, before relaxing and in one cell of its face, in CuAl₂, Cu₂ at 1.3 Å, Al₂ at 2.7 Å", "Co₂FeAl ends, before relaxing and in one cell of its face, in Co₂, FeAl at 1.4 Å, Co₂ at 2.8 Å", "the potential has no spin, and was given Ni in place of Co and Cr in place of Fe", "in the search, ferromagnetic Co₂FeAl kept its bulk's structure throughout"], "other_endings": ["in the same DFT with CuAl ending in Cu₂, Al₂ at 1.4 Å, Al at 1.7 Å, Cu₂ at 3.0 Å, which ranks 0.83 J/m² behind: contact potential −0.27 eV and work of separation 4.07 J/m² (its joined cell's furthest atom, of Co, moved 0.31 Å)", "in the same DFT with Co₂FeAl ending in FeAl, Co₂ at 1.4 Å, FeAl at 2.8 Å, which ranks 1.77 J/m² behind: contact potential −0.02 eV and work of separation 3.11 J/m² (its joined cell's furthest atom, of Al, moved 0.38 Å)"], "bonding": "shortest distance across 2.34 Å (Co–Al, the film's atom first); contacts within 1.17 times their covalent radii and 0.7 Å of both atoms' shortest: Co–Al 33.0 per nm² at 2.34–2.59 Å, Co–Cu 24.8 per nm² at 2.47–2.83 Å, Fe–Al 4.1 per nm² at 2.75–2.77 Å, Al–Al 4.1 per nm² at 2.80–2.82 Å, Fe–Cu 2.1 per nm² at 2.89 Å, Al–Cu 2.1 per nm² at 2.90 Å", "structure": {"cell_A": [[4.062, 0.0, 0.0], [0.0, 11.932, 0.0], [0.0, 0.0, 43.2]], "symbols": "Cu Cu Al Al Al Cu Cu Al Cu Al Cu Cu Al Al Al Cu Cu Al Cu Al Cu Cu Al Al Al Cu Cu Al Cu Al Cu Cu Al Al Al Cu Cu Al Cu Al Cu Cu Al Al Al Cu Cu Al Cu Al Cu Cu Al Al Al Cu Cu Al Cu Al Fe Al Co Co Fe Al Co Co Fe Al Co Co Fe Al Co Co Fe Al Co Co Fe Al Co Co Fe Al Co Co Fe Al Co Co Fe Al Co Co Fe Al Co Co Fe Al Co Co Fe Al Co Co Fe Al Co Co Fe Al Co Co Fe Al Co Co", "substrate_atoms": 60, "positions_from_the_learned_potential_A": [[4.06, 2.42, 6.89], [2.03, 4.03, 6.94], [4.06, 0.18, 8.02], [2.03, 2.01, 8.09], [4.06, 4.26, 8.43], [2.03, 0.35, 9.76], [4.06, 1.96, 9.76], [2.03, 5.56, 10.98], [4.06, 4.13, 11.02], [2.03, 2.7, 11.03], [2.03, 0.35, 12.29], [4.06, 1.99, 12.36], [0.0, 4.07, 13.6], [4.06, 0.11, 13.81], [2.03, 2.12, 14.03], [2.03, 4.2, 15.27], [4.06, 5.84, 15.34], [4.06, 3.51, 16.59], [2.03, 2.06, 16.62], [0.0, 0.62, 16.65], [2.03, 4.24, 17.91], [0.0, 5.86, 17.93], [2.03, 1.97, 19.18], [0.0, 4.02, 19.42], [4.06, 0.04, 19.62], [0.0, 2.09, 20.82], [2.03, 3.8, 20.82], [2.03, 1.75, 22.24], [0.0, 11.9, 22.19], [0.0, 4.1, 22.29], [2.03, 8.39, 6.89], [4.06, 10.0, 6.94], [2.03, 6.15, 8.02], [4.06, 7.98, 8.09], [2.02, 10.23, 8.43], [4.06, 6.31, 9.76], [2.03, 7.93, 9.76], [4.06, 11.52, 10.98], [2.03, 10.1, 11.02], [4.06, 8.67, 11.03], [0.0, 6.32, 12.29], [2.03, 7.95, 12.36], [2.03, 10.03, 13.6], [2.03, 6.08, 13.81], [0.0, 8.09, 14.03], [4.06, 10.17, 15.27], [2.03, 11.81, 15.34], [2.03, 9.47, 16.59], [0.0, 8.03, 16.62], [2.03, 6.59, 16.65], [4.06, 10.21, 17.91], [2.03, 11.83, 17.93], [0.0, 7.93, 19.18], [2.03, 9.98, 19.4], [2.03, 6.01, 19.62], [2.03, 8.07, 20.83], [0.0, 9.77, 20.81], [0.0, 7.76, 22.28], [2.03, 5.93, 22.16], [2.03, 10.1, 22.26], [0.0, 3.94, 36.31], [2.04, 5.93, 36.31], [2.04, 3.94, 34.91], [0.0, 5.93, 34.91], [2.04, 5.93, 33.51], [0.0, 3.94, 33.51], [0.0, 5.93, 32.11], [2.04, 3.94, 32.11], [0.0, 3.94, 30.71], [2.04, 5.93, 30.71], [2.04, 3.94, 29.31], [0.0, 5.93, 29.31], [2.04, 5.93, 27.91], [0.0, 3.94, 27.91], [0.0, 5.93, 26.51], [2.04, 3.94, 26.51], [0.0, 3.94, 25.11], [2.04, 5.93, 25.11], [2.04, 3.94, 23.71], [0.0, 5.93, 23.71], [0.0, 11.9, 36.31], [2.04, 1.96, 36.31], [2.04, 11.9, 34.91], [0.0, 1.96, 34.91], [2.04, 1.96, 33.51], [0.0, 11.9, 33.51], [0.0, 1.96, 32.11], [2.04, 11.9, 32.11], [0.0, 11.9, 30.71], [2.04, 1.96, 30.71], [2.04, 11.9, 29.31], [0.0, 1.96, 29.31], [2.04, 1.96, 27.91], [0.0, 11.9, 27.91], [0.0, 1.96, 26.51], [2.04, 11.9, 26.51], [0.0, 11.9, 25.11], [2.04, 1.96, 25.11], [2.04, 11.9, 23.71], [0.0, 1.96, 23.71], [0.0, 7.92, 36.31], [2.04, 9.91, 36.31], [2.04, 7.92, 34.91], [0.0, 9.91, 34.91], [2.04, 9.91, 33.51], [0.0, 7.92, 33.51], [0.0, 9.91, 32.11], [2.04, 7.92, 32.11], [0.0, 7.92, 30.71], [2.04, 9.91, 30.71], [2.04, 7.92, 29.31], [0.0, 9.91, 29.31], [2.04, 9.91, 27.91], [0.0, 7.92, 27.91], [0.0, 9.91, 26.51], [2.04, 7.92, 26.51], [0.0, 7.92, 25.11], [2.04, 9.91, 25.11], [2.04, 7.92, 23.71], [0.0, 9.91, 23.71]], "relaxed_positions_A": [[4.06, 2.42, 6.89], [2.03, 4.03, 6.94], [4.06, 0.18, 8.02], [2.03, 2.01, 8.09], [4.06, 4.26, 8.43], [2.03, 0.35, 9.76], [4.06, 1.96, 9.76], [2.03, 5.56, 10.98], [4.06, 4.13, 11.02], [2.03, 2.7, 11.03], [2.03, 0.35, 12.29], [4.06, 1.99, 12.36], [0.0, 4.07, 13.6], [4.06, 0.11, 13.81], [2.03, 2.12, 14.03], [2.03, 4.2, 15.27], [4.06, 5.84, 15.34], [4.06, 3.51, 16.59], [2.03, 2.06, 16.62], [0.0, 0.62, 16.65], [2.03, 4.23, 17.91], [0.0, 5.87, 17.94], [2.03, 1.97, 19.22], [0.0, 4.02, 19.44], [4.06, 0.05, 19.63], [0.0, 2.09, 20.86], [2.03, 3.81, 20.88], [2.03, 1.76, 22.31], [0.0, 11.9, 22.22], [0.0, 4.11, 22.36], [2.03, 8.39, 6.89], [4.06, 10.0, 6.94], [2.03, 6.15, 8.02], [4.06, 7.98, 8.09], [2.02, 10.23, 8.43], [4.06, 6.31, 9.76], [2.03, 7.93, 9.76], [4.06, 11.52, 10.98], [2.03, 10.1, 11.02], [4.06, 8.67, 11.03], [0.0, 6.32, 12.29], [2.03, 7.95, 12.36], [2.03, 10.03, 13.6], [2.03, 6.08, 13.81], [0.0, 8.09, 14.03], [4.06, 10.17, 15.27], [2.03, 11.81, 15.34], [2.03, 9.47, 16.59], [0.0, 8.03, 16.62], [2.03, 6.59, 16.65], [4.06, 10.2, 17.91], [2.03, 11.84, 17.94], [0.0, 7.93, 19.22], [2.03, 9.99, 19.43], [2.03, 6.01, 19.63], [2.03, 8.06, 20.86], [0.0, 9.78, 20.87], [0.0, 7.75, 22.34], [2.03, 5.93, 22.21], [2.03, 10.1, 22.33], [0.0, 3.95, 36.32], [2.03, 5.93, 36.32], [2.03, 3.95, 34.92], [0.0, 5.93, 34.92], [2.03, 5.93, 33.52], [0.0, 3.95, 33.52], [0.0, 5.93, 32.12], [2.03, 3.95, 32.12], [0.0, 3.95, 30.72], [2.03, 5.93, 30.72], [2.03, 3.95, 29.32], [0.0, 5.93, 29.32], [2.03, 5.93, 27.91], [0.0, 3.95, 27.92], [0.0, 5.93, 26.52], [2.03, 3.94, 26.51], [0.0, 3.93, 25.11], [2.03, 5.94, 25.11], [2.03, 3.95, 23.69], [0.0, 5.93, 23.83], [0.0, 11.9, 36.32], [2.03, 1.96, 36.32], [2.03, 11.9, 34.92], [0.0, 1.96, 34.92], [2.03, 1.96, 33.52], [0.0, 11.9, 33.52], [0.0, 1.96, 32.12], [2.03, 11.9, 32.12], [0.0, 11.9, 30.72], [2.03, 1.96, 30.72], [2.03, 11.9, 29.32], [0.0, 1.96, 29.32], [2.03, 1.96, 27.92], [0.0, 11.9, 27.92], [0.0, 1.96, 26.51], [2.03, 11.9, 26.53], [0.0, 11.9, 25.11], [2.03, 1.97, 25.12], [2.03, 11.9, 23.83], [0.0, 1.96, 23.68], [0.0, 7.92, 36.32], [2.03, 9.91, 36.32], [2.03, 7.92, 34.92], [0.0, 9.91, 34.92], [2.03, 9.91, 33.52], [0.0, 7.92, 33.52], [0.0, 9.91, 32.12], [2.03, 7.92, 32.12], [0.0, 7.92, 30.72], [2.03, 9.91, 30.72], [2.03, 7.92, 29.32], [0.0, 9.91, 29.32], [2.03, 9.91, 27.92], [0.0, 7.92, 27.92], [0.0, 9.91, 26.51], [2.03, 7.93, 26.51], [0.0, 7.94, 25.11], [2.03, 9.89, 25.13], [2.03, 7.93, 23.68], [0.0, 9.91, 23.7]], "largest_force_eV_per_A": 0.03}, "run_times": ["structure search with the learned potential PET-MAD and D3 (120 atoms): 228 s on 16 vCPUs (AMD EPYC).", "r²SCAN+rVV10 relaxation of a slab in our DFT code, 8 runs (60 to 120 atoms): 93 to 3,673 s each on 16 vCPUs (AMD EPYC, Intel Xeon).", "r²SCAN+rVV10 single point of a slab in our DFT code, 3 runs (120 atoms): 619 to 948 s each on 60 vCPUs (AMD EPYC, Intel Xeon).", "r²SCAN+rVV10 single point of a slab in our DFT code, 4 runs (60 atoms): 65 to 115 s each on 16 vCPUs (AMD EPYC)."]}